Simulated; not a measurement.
{"formula": "NbMoAl6", "space_group": "P4/mmm", "property": "magnetic moments under pressure", "method": {"name": "r²SCAN, from cells of slightly less and more volume with the shape and atoms relaxed, at 0 K", "program": "dft", "known_error": "In our tests of r²SCAN on three strongly magnetic metals, the net moment's fall with pressure was within 12% of the measured one in two of them, but three times too small in YFe₂, and in 29 crystals whose d ln m/d ln V was 1 or more, another meta-GGA found no magnetic order in half, and typically differed by a factor of two in the rest."}, "notes": ["The remaining notes are on the crystal's structure and ground state.", "r²SCAN can give a metal moments that are too large, or that the real one lacks, and can choose the wrong order."], "caution": "The crystal's structure or ground state is in some doubt; see the notes after the results.", "structure": {"cell": {"a": 3.823, "c": 8.415}, "sites": [["Nb", "1a", 0, 0, 0], ["Mo", "1d", 0.5, 0.5, 0.5], ["Al", "1b", 0, 0, 0.5], ["Al", "1c", 0.5, 0.5, 0], ["Al", "4i", 0, 0.5, 0.2546]], "relaxed_in": "r²SCAN", "starting_structure": "a calculated one from the Materials Project"}, "values": {"log_moment_slope_with_log_volume": 1.82, "hydrostatic_bulk_modulus_GPa": 142}, "ground_state": {"method": "r²SCAN", "program": "dft", "energy_above_hull_meV_per_atom": 20, "magnetic_order": "antiferromagnetic"}, "notes_on_the_results": {"notes": ["With 2% less and more volume (steps of 0.02 in ln V), and the shape and atoms relaxed, in the same magnetic order, the pressure changes by +2.95 and −2.72 GPa, which is a bulk modulus of 142 GPa. Each 1% of volume changes a by 0.33% and c by 0.35%.", "The integral of the spin density's size, which is 0.11 μB per atom, changes by −3.56% when squeezed and by +3.73% when stretched, so d ln m/d ln V is 1.82.", "The remaining notes are on the crystal's structure and ground state.", "In its magnetic order, a distortion strains the crystal by up to 1.7%, which is averaged out in the structure that is given."]}, "run_times": {"this_property": ["r²SCAN relaxation in a fixed cell, 6 runs (16 atoms, 360 k-points, spin-polarised): from 17 s (1 step) to 29 s (3 steps) on 16 vCPUs (AMD EPYC), summing to 2.1 min."]}}